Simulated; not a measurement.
{"formula": "Ca2VN3", "space_group": "Cmc2_1", "property": "refractive index and optical absorption", "method": {"name": "r²SCAN by independent particles, moved to HSE06's gap, without excitons, local fields, phonons or spin–orbit coupling", "program": "dft", "known_error": "In our tests on 54 crystals with direct gaps over 1.2 eV, it missed the refractive index measured below the gap by 3% on average, while Abbe numbers were about a quarter too high, and absorption near the edge was often only half the measured."}, "notes": ["The onsets share the error of HSE06's gap. In our tests on 150 semiconductors to which it gave 1 to 4 eV, HSE06 missed the measured gap by 0.3 eV on average, and was up to about 1 eV too narrow in ionic ones.", "Coordinates of k are in the reciprocal axes of the conventional cell.", "The remaining notes are on the crystal's structure and ground state.", "The gap in r²SCAN is typically 20 to 30% too narrow, by our tests."], "caution": "The crystal's structure or ground state is in some doubt; see the notes after the results.", "structure": {"cell": {"a": 10.998, "b": 6.389, "c": 5.137}, "sites": [["Ca", "8b", 0.1598, 0.1748, 0], ["V", "4a", 0, 0.342, 0.4656], ["N", "4a", 0, 0.3947, 0.1184], ["N", "8b", 0.1363, 0.1962, 0.5207]], "relaxed_in": "r²SCAN", "starting_structure": "a guess, made by putting other elements into another crystal's structure, and relaxing or resizing it with learned potentials"}, "values": {"refractive_index_at_long_wavelengths": 2.39, "electronic_permittivity": 5.71, "refractive_index_at_589_nm": 2.55, "refractive_index_at_589_nm_by_polarisation": {"along a": 2.61, "along b": 2.54, "along c": 2.48}, "birefringence_at_long_wavelengths": 0.113, "birefringence_at_589_nm": 0.126, "abbe_number": 11, "onset_of_direct_absorption_at_1_per_μm_eV": 3.11, "onset_above_band_gap_eV": 0.17, "onset_of_direct_absorption_at_10_per_μm_eV": 3.5, "direct_absorption_at_589_nm_per_μm": 0, "efficiency_of_an_ideal_solar_cell_0.5_μm_thick_by_direct_absorption_percent": 3.1}, "ground_state": {"method": "r²SCAN", "program": "dft", "energy_above_hull_meV_per_atom": 50, "magnetic_order": "none"}, "notes_on_the_results": {"notes": ["Every transition is moved up by 0.85 eV, which makes the least direct gap 3.07 eV, as in HSE06. The band gap in HSE06 is 2.95 eV, and without phonons nothing is absorbed between the two.", "The transition across r²SCAN's least direct gap, at a point near k = (1, 0.25, 0), is weak: its Kane energy 2|p|²/m is 0.06 eV, as a mean over polarisations (0.18 along a, 0.00 along b and 0.00 along c). The first transition at that point whose mean Kane energy is 1 eV or more lies 0.83 eV higher.", "Some polarisation reaches 1 per μm at 3.08 eV, and at 3.41 eV all of them do, a spread of 0.33 eV. By axis, it is first reached at 3.08 eV along a, 3.37 eV along b and 3.28 eV along c.", "Up to 10 eV, the mean ε₂, smoothed by 0.1 eV, has peaks of 6.9 at 4.0 eV, 7.3 at 4.8 eV and 7.5 at 7.1 eV.", "Sunlight (AM1.5G) offers 2.2 mA/cm² above the band gap of 2.95 eV, of which a film 500 nm thick on a mirror, with no reflection at its front, absorbs 1.3 by direct transitions. With only the radiative loss of a perfect absorber with that gap, a film's efficiency would be 3.1%.", "The remaining notes are on the crystal's structure and ground state.", "The crystal lies 50 meV per atom above another structure of this formula, a measured one (COD 8100807) in space group C2/c."]}, "run_times": {"this_property": ["HSE06 single point with band energies (12 atoms, 75 k-points, bands at 7 k-points): 25 s on 16 vCPUs (Intel Xeon).", "r²SCAN single point with independent-particle optics (12 atoms, 90 k-points, 117 bands, k·p interpolation between the k-points): 39 s on 4 vCPUs (AMD EPYC).", "r²SCAN single point with independent-particle optics (12 atoms, 90 k-points, 1 k-point for the optics, 48 empty bands): 16 s on 4 vCPUs (AMD EPYC).", "Together these used 10 vCPU-minutes."]}}